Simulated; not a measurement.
{"step": "Ta(NH3)F4* → Ta(NH3)F3* + F*", "face": "ε-TaN(10-11)", "about": "Part of a network of reactions for the thermal atomic layer deposition of TaN on itself. The slab was cut from the crystal at rev-vdW-DF2's lattice (a = 5.210, c = 2.913 Å), and is 9.2 Å thick, with its lowest 58% of atoms held and N outermost. In rev-vdW-DF2 it had the lowest surface energy of 12 endings with the film's own formula, of 4 low-index faces that aren't polar, each in its smallest cell. In rev-vdW-DF2's tests of this slab with Cl, CO and an adatom, a finer k-mesh than the energies' moved an energy of adsorption by up to 0.02 eV (0.7%), a wider cell (where the site was the same) by 0.006 eV (0.3%), and more held layers by 0.03 eV (1.1%), where the percentages are of those energies' mean size. Vibrations are taken on a rigid slab, so by the reduced mass the stretch of a bond to one of its N, other than H's, can be a quarter or more too low. The film is taken to be this form of the crystal, though it may grow in another, or be amorphous.", "method": "Plane-wave PAW DFT in our DFT code. rev-vdW-DF2 made the structures and vibrations, from starts that learned potentials proposed, and r²SCAN+rVV10, optB88-vdW and RPBE are single points on those structures. optB88-vdW is close kin to rev-vdW-DF2, so their agreement shows little, and RPBE has no dispersion, so it binds large fragments too weakly. A star marks what is adsorbed. Each fragment is alone in its cell on a clean face, where a film that grows is crowded and rough. Energies are electronic, with no zero-point energy unless they say so. The slab is Ta48N48, with its lowest 56 atoms held, in a cell of 1.12 nm² by 27.5 Å, with a dipole correction. Its k-mesh is 2×2 shifted for structures and 3×3 shifted for energies, which are extrapolated from a Gaussian smearing of 0.2 eV. Each energy had a search for lower electronic states. rev-vdW-DF2's also tested for a magnet, and the other methods have spin only where it found one. Wavenumbers are with the slab held still, so by the reduced mass the stretch of a bond to one of its atoms is too low, by up to about half where that atom is much the lighter. Reactants and products are each at their lowest found, and apart, from runs that aren't among those timed here. Atoms count as bonded within 1.22 times the sum of their covalent radii plus 0.1 Å, and hollows of different stacking aren't told apart.", "search": "The learned potential PET-MAD began 18 scans and 40 guesses with the bonds half made, and refined the lowest, which it also tried at 24 other places. Another learned potential climbed from 32 copies of the lowest tops. DFT tried 3 of the lowest paths, and a lower one may exist. Moves between sites and conformers are taken to be faster than the step. One calculator jumped between all these structures, which is the likely cause of any warning on its trajectory's energy.", "known_errors": ["Against 15 barriers of small molecules on Ru, Rh, Ir and NiAl, derived from measurements (three are those of functionals that match molecular beams, one of them RPBE), the mean absolute error was 0.41 eV (46% of the mean size) in rev-vdW-DF2, 0.50 (55%) in r²SCAN+rVV10, 0.35 (39%) in optB88-vdW and 0.16 (18%) in RPBE. On average rev-vdW-DF2 put the 7 from the gas 0.56 eV (77%) too low, the 5 splittings on the surface 0.29 eV (31%) too low and the 3 recombinations 0.28 eV (22%) too high. In rev-vdW-DF2, 29 differences between them of over 0.2 eV (0.87 on average) were 58% off, and 86% had the right sign. So rev-vdW-DF2 missed our pass mark (0.2 eV and 25%, with differences under 50% off and 85% right in sign). RPBE met it. Trends between faces are barely tested. No measured case had a halogen, a precursor or a large ligand, or was on Mo or a silicide.", "In all 26 whole reactions that were checked against tabulated enthalpies (of metal halides, carbonyls and RuO₄), all four methods put the way from the gaseous precursor to the film too far uphill, by a mean 1.6 to 1.9 eV a molecule (47% to 57% of the mean size). Their spread doesn't show this error, and how it's shared among the steps is unknown.", "A random 162 steps were searched again on PET-MAD alone, about three times as hard and from another seed. In rev-vdW-DF2 its top was over 0.1 eV lower (about 14% of a typical barrier) in 24, and that much higher in 11. Only 10 of the lower ones were converged saddles that lead to the products, and those were at most 0.5 eV lower.", "As a test of the program alone, VASP made r²SCAN+rVV10 single points on the same structures for 1099 steps of smaller fragments without spin. Its barriers differed from our DFT code's by a mean 0.004 eV (0.6% of their mean size), and by at most 0.03."], "outcome": "The top is a saddle that was converged on DFT's forces, with a negative curvature along its mode. DFT relaxations from its two sides gave the structures before and after it. Those could stop at 0.05 eV/Å, so either may be a shelf and no true minimum.", "top_above_the_reactants_eV": {"rev-vdW-DF2": 0.23, "r²SCAN+rVV10": 0.3, "optB88-vdW": 0.23, "RPBE": 0.07, "range": "0.23 eV, 111% of their mean size (0.07 eV without RPBE)"}, "reaction_energy_eV": {"rev-vdW-DF2": -0.53, "r²SCAN+rVV10": -0.49, "optB88-vdW": -0.48, "RPBE": -0.48, "range": "0.05 eV, 10% of their mean size (0.05 eV without RPBE)", "signs": "agree"}, "rates": {"about": "By transition-state theory, at kT/h over the highest in free energy of the top and the two sides, with no tunnelling, diffusion or count of equivalent paths. Where two fragments meet, a constant is per site, and is to be multiplied by both coverages. The adsorbate's atoms vibrate harmonically on a rigid slab, with imaginary modes and those under 50 cm⁻¹ raised to that, which understates the entropy of what is loosely bound.", "°C": [200, 300, 400], "forward": {"rev-vdW-DF2_zero_point_change_to_the_top_eV": 0.0, "rev-vdW-DF2_prefactor_over_the_top_at_300_°C_per_s": "5.9e+12", "log10_rate_constant_per_s": {"rev-vdW-DF2": [10.4, 10.8, 11.1], "r²SCAN+rVV10": [9.5, 10.1, 10.5], "optB88-vdW": [10.4, 10.8, 11.1], "RPBE": [12.0, 12.2, 12.3], "range": [2.5, 2.1, 1.8], "range_without_RPBE": [0.9, 0.7, 0.6]}}, "backward": {"rev-vdW-DF2_zero_point_change_to_the_top_eV": 0.0, "rev-vdW-DF2_prefactor_over_the_top_at_300_°C_per_s": "5.9e+12", "log10_rate_constant_per_s": {"rev-vdW-DF2": [4.7, 6.1, 7.1], "r²SCAN+rVV10": [4.3, 5.8, 6.8], "optB88-vdW": [5.2, 6.6, 7.5], "RPBE": [6.9, 7.9, 8.6], "range": [2.6, 2.1, 1.8], "range_without_RPBE": [0.9, 0.8, 0.7]}}}, "in_rev-vdW-DF2": {"apart": {"Ta(NH3)F4*": "Ta to 1 N and 4 Ta; F to 1 Ta (×3)", "Ta(NH3)F3*": "Ta to 2 N and 4 Ta; F to 1 Ta (×2)", "F*": "F to 1 Ta"}, "along_the_path": {"before": {"eV_against_the_top_on_the_structures_mesh": -0.09, "parting_Ta1–F3_Å": 2.21, "bonded": "Ta to 1 N and 3 Ta; F to 1 Ta (×2)"}, "top": {"eV_against_the_top_on_the_structures_mesh": 0.0, "parting_Ta1–F3_Å": 2.7, "bonded": "Ta to 1 N and 3 Ta; F to 1 Ta (×2)"}, "after": {"eV_against_the_top_on_the_structures_mesh": -0.08, "parting_Ta1–F3_Å": 3.32, "bonded": "Ta to 1 N and 3 Ta; F to 1 Ta (×2)"}}, "at_the_top": {"bonds_to_the_slab_Å": {"Ta1–N(s)": [2.08], "Ta1–Ta(s)": [2.85, 3.23, 3.45], "F2–Ta(s)": [2.04], "F3–Ta(s)": [1.97]}, "own_bonds_Å": {"Ta1–F2": 2.22, "Ta1–F4": 1.9, "Ta1–F5": 1.89, "Ta1–N6": 2.27, "N6–H7": 1.03, "N6–H8": 1.02, "N6–H9": 1.02}, "bader_charge_e": -0.43, "bader_charges_e": {"Ta1": 2.19, "F2": -0.73, "F3": -0.72, "F4": -0.66, "F5": -0.66, "N6": -1.06, "H7": 0.43, "H8": 0.39, "H9": 0.39}, "work_function_eV": {"clean": 4.28, "with_it": 3.77}, "d_band_centre_of_the_bonded_atoms_when_clean_eV": 0.88, "largest_move_of_a_slab_atom_Å": 0.23, "wavenumbers_cm-1": "81i 53 90 90 125 125 150 157 162 199 213 226 244 289 370 456 502 598 609 663 685 1207 1577 1602 3315 3418 3448", "structure_Å": "Ta1 0.00 0.00 1.50; F2 -1.05 1.95 1.36; F3 -1.16 -2.43 1.44; F4 -1.53 -0.16 2.63; F5 1.36 1.12 2.16; N6 0.95 -1.51 2.90; H7 0.42 -2.38 2.78; H8 0.91 -1.23 3.89; H9 1.93 -1.69 2.65; Ta(s) 0.52 0.18 -1.29; Ta(s) -0.77 -2.42 -0.49; Ta(s) -0.66 2.74 -0.48; N(s) 0.93 -1.31 0.18"}}, "run_times": ["a search for a fragment's poses with the learned potential PET-MAD (105 atoms): 1,215 s on 16 vCPUs (Intel Xeon).", "a search for a step's saddles with the learned potential PET-MAD (105 atoms): 581 s on 16 vCPUs (Intel Xeon).", "rev-vdW-DF2 search for a saddle and its ends in our DFT code, with the learned potential PET-MAD choosing the steps, 2 runs (105 atoms): 640 to 1,159 s each on 16 vCPUs (AMD EPYC).", "rev-vdW-DF2 relaxation of a slab in our DFT code (96 atoms): 72 s on 16 vCPUs (AMD EPYC).", "rev-vdW-DF2 single point on a slab in our DFT code, with a search for lower electronic states, 3 runs (96 to 105 atoms): 88 to 847 s each on 16 vCPUs (AMD EPYC, Intel Xeon).", "r²SCAN+rVV10 single point on a slab in our DFT code, with a search for lower electronic states, 2 runs (96 to 105 atoms): 280 to 463 s each on 16 vCPUs (AMD EPYC, Intel Xeon).", "optB88-vdW single point on a slab in our DFT code, with a search for lower electronic states, 2 runs (96 to 105 atoms): 127 to 143 s each on 16 vCPUs (AMD EPYC, Intel Xeon).", "RPBE single point on a slab in our DFT code, with a search for lower electronic states, 2 runs (96 to 105 atoms): 103 to 104 s each on 16 vCPUs (AMD EPYC, Intel Xeon).", "searches for saddles and their ends with a learned potential, and not DFT (105 atoms): 34 s on one shared H100.", "rev-vdW-DF2 force constants of an adsorbate by finite differences in our DFT code, 2 runs (105 atoms): 708 to 855 s each on 16 vCPUs (AMD EPYC)."]}